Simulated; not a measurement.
{"formula": "K2Mg(CO3)2", "space_group": "R-3m", "property": "relaxed structure and ground state", "method": {"name": "vdW-DF3-opt2", "program": "VASP 6.6.1", "in_general": "The crystal is relaxed with density functional theory in VASP, a plane-wave PAW code, using vdW-DF3-opt2, a nonlocal van der Waals functional, with spin. DFT starts from a learned potential's guess (PET-MAD or PET-OMat) where that lies near the starting structure, and from the starting structure too where the guess goes far. A few collinear magnetic orders are tried wherever a moment survives, and the relaxation keeps the starting symmetry unless such an order lowers it. All this is at 0 K, for perfectly ordered crystals, without zero-point energy, spin–orbit coupling or a Hubbard U. VASP gives the energies, forces and stresses, and our own optimiser moves the atoms and the cell, with the stress corrected for the finite cutoff."}, "structure": {"cell": {"a": 5.166, "c": 17.008}, "sites": [["K", "6c", 0, 0, 0.2105], ["Mg", "3a", 0, 0, 0], ["C", "6c", 0, 0, 0.4048], ["O", "18h", 0.1448, 0.8552, 0.5938]], "relaxed_in": "vdW-DF3-opt2", "starting_structure": "a calculated one from the Materials Project", "before_relaxation": {"space_group": "R-3m", "cell": {"a": 5.16, "c": 17.102}, "sites": [["K", "6c", 0, 0, 0.2105], ["Mg", "3a", 0, 0, 0], ["C", "6c", 0, 0, 0.4041], ["O", "18h", 0.1446, 0.8554, 0.5947]]}}, "values": {"volume_Å3_per_atom": 11.91, "density_g_per_cm3": 2.82, "formation_energy_eV_per_atom": -2.059, "band_gap_eV": 4.06, "least_direct_gap_eV": 4.06, "magnetic_order": "none"}, "notes_on_the_results": {"notes": ["Relaxed K₂Mg(CO₃)₂: space group R-3m, 11 atoms in the primitive cell, 11.91 Å³ per atom, 2.82 g/cm³", "Neighbours: K has 9 O (6 at 2.73 and 3 at 2.89 Å) and 4 C (3 at 3.11 and 1 at 3.31 Å) [3 more O at 3.57 Å]. Mg has 6 O at 2.09 Å [MgO₆ octahedron]. C has 3 O at 1.30 Å and 4 K (3 at 3.11 and 1 at 3.31 Å). O has 1 C at 1.30 Å, 1 Mg at 2.09 Å and 3 K (2 at 2.73 and 1 at 2.89 Å). The shortest K–K distance is 3.33 Å and K–Mg 3.58 Å.", "Formation energy: −2.059 eV per atom, from bcc K (space group Im-3m), hcp Mg (space group P6_3/mmc), graphite (space group P6_3/mmc) and O₂ molecules.", "Magnetism: no moments survive from a start with parallel spins.", "Band gap (vdW-DF3-opt2): 4.06 eV, direct, at Γ."]}, "run_times": {"this_calculation": ["VASP, vdW-DF3-opt2 single point, 2 runs (11 atoms): 31 s (50 k-points, spin-polarised, light settings) and 49 s (196 k-points) on 16 vCPUs.", "The learned potential PET-OMat, finite-difference Hessian to precondition DFT's relaxation (11 atoms): 7 s on 4 vCPUs (Intel Xeon).", "VASP, vdW-DF3-opt2 relaxation (11 atoms, 50 k-points, 3 steps): 59 s on 16 vCPUs (AMD EPYC).", "VASP, vdW-DF3-opt2 single point with band energies (11 atoms, 108 k-points, bands at 68 k-points): 79 s on 16 vCPUs (AMD EPYC).", "Together these used 59 vCPU-minutes."]}}